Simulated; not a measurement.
{"formula": "Fr2MnF5", "space_group": "P4/mmm", "property": "magnetic ordering temperature, exchange couplings and magnons", "method": {"name": "r²SCAN+U (U = 1.7 eV on Mn) fit to collinear orders' energies, with a classical Monte Carlo", "program": "The DFT code and UppASD 6.0.2", "known_error": "On oxides and fluorides with a U it was mostly too low, and came within a quarter of the measured ordering temperature for 7 of 9 in our first test but only 1 of 11 in a second, where it gave 0.1 to 2 times the measured one, and it was far too high for a ferromagnetic iodide."}, "notes": ["These values belong to the calculated collinear order, which may well not be the real one, and another order would have others.", "The couplings are from the energies of collinear orders, with the relaxed crystal held. 14 runs were made, in cells of up to 32 atoms. The k-meshes have 16 to 36 points.", "The model leaves out anisotropy, which can hold a collinear order against a small gain.", "The Curie–Weiss temperature is much rougher than an ordering temperature, and can have the wrong sign where couplings compete.", "A coupling's neighbours are the number of such pairs that an atom of its first site has, on average.", "With the same couplings, quantum spins S would have mean-field and Curie–Weiss temperatures (S + 1)/S times as large as these classical ones.", "With a U the couplings and magnons may still be too strong. Classical spins order too low, which can hide that in the temperature.", "The values leave out spin–orbit coupling.", "The remaining notes are on the crystal's structure and ground state.", "Nearly all the compounds of Fr from which the hull is built are copies of like elements' compounds, so a missing competing phase is likelier than usual.", "In our tests on five chlorides and bromides, the gap in r²SCAN with a U was up to 1.5 eV too narrow. We have tested no fluoride, whose gap may be several eV too narrow.", "r²SCAN+U can choose the wrong magnetic order, or give one to a crystal that really has none."], "caution": "Some of these results are doubtful; see the notes after them.", "values": {"neel_temperature_K": null, "mean_field_temperature_K": 137, "curie_weiss_temperature_K": -139, "model_keeps_the_order": false, "magnon_bandwidth_meV": null, "mean_spins_with_what_they_induce_μB": {"Mn": 4.0}, "chief_couplings": [{"pair": "Mn–Mn", "distance_Å": 4.31, "neighbours": 2, "spins": "opposed", "J_meV": -17.8}, {"pair": "Mn–Mn", "distance_Å": 6.54, "neighbours": 4, "spins": "parallel", "J_meV": -0.01}, {"pair": "Mn–Mn", "distance_Å": 8.61, "neighbours": 2, "spins": "parallel", "J_meV": -0.13}]}, "structure": {"cell": {"a": 6.544, "c": 4.307}, "sites": [["Fr", "2e", 0, 0.5, 0.5], ["Mn", "1a", 0, 0, 0], ["F", "1b", 0, 0, 0.5], ["F", "4j", 0.2017, 0.2017, 0]], "relaxed_in": "r²SCAN+U (U = 1.7 eV on Mn)", "starting_structure": "a guess, made by putting other elements into another crystal's structure, with its cell estimated from like compounds, by learned potentials and a fit to DFT's volumes"}, "ground_state": {"method": "r²SCAN+U", "program": "dft", "energy_above_hull_meV_per_atom": 0, "magnetic_order": "antiferromagnetic"}, "notes_on_the_results": {"notes": ["They are fitted to E = −Σ J e·e over pairs of unit vectors, so a positive J favours parallel spins. There are 4 couplings, out to 8.6 Å, which take in those of longer bonds. Of the couplings, 1 is too small to tell from none, and taken as none. The fit misses the energies by 0.00 meV per spin, where those energies span 36 meV per spin.", "All of one atom's couplings add up to: Mn +35.2 meV. In such a sum each counts as positive where it favours this order. In the model, parallel spins lie 36 meV per spin above this order, with the structure held.", "Cooled in UppASD, the model ends in a spiral or canted state, 0.02 meV per spin below this order. That gain is 0.1% of the cooled state's energy. In that state the Mn–Mn pairs at 6.54 Å that are parallel in this order have a mean cosine of −0.92.", "In a classical Monte Carlo (UppASD) the cooled state orders at 6.5 K, against 137 K in mean field. Since that state isn't the collinear order that was calculated, only the mean-field figure, which is nearly the same for both, is given as a value. Its couplings of over a twentieth of the strongest join the spins only into chains. The Monte Carlo's figure then rests on what little holds the order together, and on the shape of the sample that was simulated, so it isn't given as a value. Whether and where the real crystal orders would also depend on quantum fluctuations and on the anisotropy, which is left out."]}, "run_times": {"this_property": ["r²SCAN+U single point, 12 runs (spin-polarised): from 31 s (16 atoms, 24 k-points) to 2.7 min (32 atoms, 16 k-points) on 4 vCPUs (Intel Xeon), summing to 16 min.", "r²SCAN+U single point, 2 runs (32 atoms, 18 k-points, spin-polarised): 20 to 23 s each on 16 vCPUs (AMD EPYC).", "UppASD, classical Heisenberg Monte Carlo temperature scan with the model's ground state and spin waves (2 spins and 8 couplings per cell, supercells of some thousands of spins): 16 s on 16 vCPUs (Intel Xeon).", "Together these used 80 vCPU-minutes."]}}